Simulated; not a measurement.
{"formula": "K3(CO3)F", "space_group": "R-3c", "property": "point defect", "of": {"defect": "F on O's site"}, "method": {"name": "r²SCAN supercell at one k-point, searched from several starting structures in PBEsol, relaxed in VASP, given its energies by single points in our DFT code, corrected for its size, and set against HSE06's band edges", "program": "VASP 6.6.1 for the supercells' structures, with our DFT code for their energies, our DFT code for the band edges and the permittivity, and pydefect 0.10.1 for the correction", "known_error": "This sort of defect wasn't checked systematically, but donors' levels deeper than 0.1 eV were 0.4 eV from measured ones on average, and anion vacancies' 0.6 eV; formation energies were 0.5 eV off for Schottky and Frenkel pairs, nearly all in halides, and a like calculation of neutral oxygen vacancies was 0.8 eV off. All those tests but the oxygen vacancies' had VASP's energies for the supercells, and not our DFT code's. The cells weren't relaxed again in our DFT code, which would usually change the energies only slightly. A capture's relaxation and emission peak are more sensitive to that."}, "notes": ["Charges from +1 to −1 were calculated, in a supercell of 64 atoms whose images lie 10.1 Å apart. There, at one mean-value k-point, away from Γ, VASP relaxed ten defect structures with PBEsol, and then, with r²SCAN, the best at each charge that the defect held. A relaxation stops, often at its first step in the second functional, once it is predicted to gain under 4 meV more in the first or 8 meV in the second, and that gain is counted. One that runs out of steps may have up to 50 meV left. The size correction (after Kumagai and Oba) uses a static permittivity of 6.0 to 6.6 by axis.", "The remaining notes are on the crystal's structure and ground state.", "The gap in r²SCAN is typically 20 to 30% too narrow, by our tests."], "caution": "Some of these results are doubtful; see the notes after them.", "values": {"host_band_gap_eV": 5.87, "stable_charges": [1, 0, -1], "transition_levels": [{"charges": "+1/0", "above_valence_band_eV": 2.89, "below_conduction_band_eV": 2.99}, {"charges": "0/-1", "above_valence_band_eV": 3.59, "below_conduction_band_eV": 2.29}], "formation_energy_with_fermi_level_at_valence_band_top_eV": {"+1": -0.93, "0": 1.96, "-1": 5.54}, "formation_energy_with_fermi_level_in_mid_gap_eV": 1.96, "growth_for_these_energies": {"favours_the_defect": "most", "chemical_potentials_from_elements_at_0_K_eV": {"F": -3.43, "O": -2.21}, "in_equilibrium_with": ["elemental C", "solid KF from the Materials Project", "solid K₂CO₃ from the Materials Project", "solid K₂C₂O₅ from our own calculations"]}, "opposite_growth": {"chemical_potentials_from_elements_at_0_K_eV": {"F": -4.6, "O": -1.1}, "in_equilibrium_with": ["solid KF from the Materials Project", "solid K₂O₂ from the Materials Project"], "adds_to_formation_energy_eV": 2.28}, "unpaired_electrons": {"+1": 0, "0": 1, "-1": 0}, "capture_of_a_carrier": {"charge_before": 1, "captures": "electron", "zero_phonon_line_eV": 2.99, "relaxation_energy_eV": null, "mean_phonon_energy_meV": null, "huang_rhys_factor": null, "classical_barrier_to_nonradiative_capture_eV": null, "emission_peak_if_radiative_eV": null, "emission_width_at_300_K_eV": null}}, "structure": {"cell": {"a": 7.421, "c": 16.106}, "sites": [["K", "18e", 0.4305, 0, 0.25], ["C", "6a", 0, 0, 0.25], ["O", "18e", 0.8254, 0, 0.25], ["F", "6b", 0, 0, 0]], "relaxed_in": "r²SCAN", "starting_structure": "a measured one from the Crystallography Open Database"}, "ground_state": {"method": "r²SCAN", "program": "our DFT code", "energy_above_hull_meV_per_atom": 3, "magnetic_order": "none"}, "notes_on_the_results": {"notes": ["Aligned by the mean electrostatic potential, HSE06's valence-band top lies 0.89 eV below r²SCAN's, and its conduction-band bottom 0.30 eV above r²SCAN's, whose gap is 4.68 eV with the supercell's settings. Unless it is said below, a deep level stays put while those edges move, so its depth changes by that edge's shift.", "The formation energies and levels are from single points in our DFT code with r²SCAN, at the same k-point, on the structures that VASP relaxed: the perfect cell's and the defect's at charges of +1, 0 and −1. The elements' energies are our DFT code's too, as the chemical potentials are. The structures, the spins, the orbitals that decide which states count and the relaxation that follows a capture are VASP's. So are r²SCAN's own gap and band edges above, and the energy by which the perfect crystal traps a carrier, which therefore compares only roughly with the energies here.", "At a charge of +1, it has 1 C at 1.48 Å, where O had 1 C at 1.30 Å. At a charge of 0, with one unpaired electron and 88% of the atoms' spin on one C and two O, it has 1 C at 2.35 Å, 5 K at 2.54 to 2.73 Å and 2 O at 2.84 Å, where O had 1 C at 1.30 Å, 2 O at 2.24 Å and 3 K at 2.78 to 2.87 Å, and lies 0.5 Å off the site. At a charge of −1, it has 5 K at 2.46 to 2.75 Å and 1 C at 2.70 Å, where O had 1 C at 1.30 Å and 1 K at 2.87 Å, and lies 0.8 Å off the site, and one C atom has moved 0.8 Å away from the defect's site.", "These energies put the crystal 3 meV per atom above its competing phases of other formulas, which is within the functional's error, so it is taken as level with them, which narrows the chemical potentials' range or fixes them.", "At a charge of +1 the defect can capture an electron from the conduction-band bottom, which frees 2.99 eV. The energy that the atoms then give to phonons is uncertain, since before they move the captured carrier may lie partly in a band, so it isn't given, and nor is what follows from it. Any error in HSE06's gap passes into these energies. The electron is taken from its band's edge, though by this method it first traps itself in this crystal, by 1.15 eV, which would lower the zero-phonon line by as much.", "F₂ and O₂ are taken as no richer than at 1000 K and 1 bar, and all else is at 0 K. With the Fermi level less than 0.93 eV above the valence-band top, or less than 0.33 eV below the conduction-band bottom, its energy is below zero, so it would form until it had pushed the Fermi level back. The supercell's shape and volume were held, and the strain around this F reaches its images, so the formation energies may be too high or too low.", "Only the nearest neighbours are listed, so longer bonds may be left out. HSE06 often makes so wide a gap too narrow, by a few tenths of an eV or, in the widest, by over 2 eV, so levels may lie further from one edge or both than is given, and one just inside the true gap may be missed. The edges' error also passes into the formation energies of charged states, and of those with a shallow or localised carrier."]}, "run_times": {"this_property": ["Our DFT code, r²SCAN single point (16 atoms, 50 k-points): 9 s on 4 vCPUs (AMD EPYC).", "Our DFT code, HSE06 single point (16 atoms, 3×3×3 k-mesh): 16 s on 16 vCPUs (AMD EPYC).", "Our DFT code, r²SCAN single point with band energies (16 atoms, 80 k-points, bands at 4 k-points): 12 s on 4 vCPUs (AMD EPYC).", "Our DFT code, r²SCAN DFPT Γ-point phonons, permittivity and Born charges with their ground state (16 atoms, 50 k-points, further k-points of its own for the field's response): 29 s on 16 vCPUs (AMD EPYC).", "pydefect, finite-size charge corrections, 10 runs: 2 to 3 s each on 4 vCPUs (Intel Xeon), summing to 24 s.", "Our DFT code, r²SCAN single point, 4 runs (64 atoms, 1 k-point): from 15 s to 92 s (spin-polarised) on 4 vCPUs (Intel Xeon), summing to 3.3 min.", "Its runs, timed or not, include those on the perfect crystal, and any on an element, but not those behind its hull of competing phases."]}}